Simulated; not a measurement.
{"series": "P in place of Ni at the grain boundaries of NiSi (MnP type)", "what_changes": "the boundary", "about": "These values are gathered from the members' own records, and the series may have further members that aren't given here. A pair of members is compared in the methods that have both. The methods disagree on it if two put it in opposite orders, each by more than any stated margin, and it's otherwise too close to tell if one is within that margin. Signs are counted likewise. A percentage is null where the mean size is within the margin. Agreement between methods doesn't show that they're right.", "quantities": [{"quantity": "segregation energy, in eV: the guest's lowest form at the boundary less its lowest in the bulk, so negative where it's bound", "methods_and_checks": ["r²SCAN relaxations, from a learned potential's search, with the other methods as single points on those structures, scaled to their own lattices. They're at 0 K, with one guest in a small periodic cell. A guest is kept to its named sort of site, in the bulk too, though it may prefer another. In our tests on 6 cases in conducting compounds, twice the area moved the lowest segregation energy by 0.03 eV on average (3% of the mean size, and at most 0.05 eV), and the change in the work of separation by 0.02 eV on average (2% of the mean size, and at most 0.03 eV). Harder searches on other potentials found a form over 0.05 eV lower, in the bulk or at the boundary, in 1 of 20 random cases, and on the faces in 1 of 20. The wider cells were of NiAl, RuAl and TiN, the searches were in those, ZrN and TaN, and neither had a silicide or an antisite. Too few measurements could be compared to pass or fail our segregation energies in conducting compounds. Against the only one, a loosely measured free energy in NiAl, r²SCAN bound the guest too strongly, by 438% of the measured size."], "members": [{"member": "(011) twin boundary", "r²SCAN": -0.43, "PBEsol": -0.42, "RPBE": -0.35}, {"member": "(101) twin boundary", "r²SCAN": -1.97, "PBEsol": -1.94, "RPBE": -1.64}, {"member": "(110) twin boundary", "r²SCAN": -0.61, "PBEsol": -0.57, "RPBE": -0.5}, {"member": "(111) twin boundary", "r²SCAN": -1.47, "PBEsol": -1.35, "RPBE": -1.24}], "agreement": {"margin": 0.05, "all methods": {"on_each_member's_sign": {"agree": 4, "disagree": 0}, "on_each_pair's_order": {"agree": 6, "disagree": 0}}, "PBEsol against r²SCAN": {"on_each_member's_sign": {"agree": 4, "disagree": 0}, "on_each_pair's_order": {"agree": 6, "disagree": 0}, "mean_difference": 0.05, "mean_absolute_difference_as_percent_of_the_mean_size": 4.5, "mean_absolute_difference_in_changes_between_members_as_percent_of_their_mean_size": 6.2}, "RPBE against r²SCAN": {"on_each_member's_sign": {"agree": 4, "disagree": 0}, "on_each_pair's_order": {"agree": 6, "disagree": 0}, "mean_difference": 0.188, "mean_absolute_difference_as_percent_of_the_mean_size": 16.7, "mean_absolute_difference_in_changes_between_members_as_percent_of_their_mean_size": 15.9}}}, {"quantity": "change in the ideal work of separation, in eV for each guest, when the boundary is parted into two free faces, with the guest in its lowest form on or just under either face", "methods_and_checks": ["r²SCAN relaxations, from a learned potential's search, with the other methods as single points on those structures, scaled to their own lattices. They're at 0 K, with one guest in a small periodic cell. A guest is kept to its named sort of site, in the bulk too, though it may prefer another. In our tests on 6 cases in conducting compounds, twice the area moved the lowest segregation energy by 0.03 eV on average (3% of the mean size, and at most 0.05 eV), and the change in the work of separation by 0.02 eV on average (2% of the mean size, and at most 0.03 eV). Harder searches on other potentials found a form over 0.05 eV lower, in the bulk or at the boundary, in 1 of 20 random cases, and on the faces in 1 of 20. The wider cells were of NiAl, RuAl and TiN, the searches were in those, ZrN and TaN, and neither had a silicide or an antisite. Too few measurements could be compared to pass or fail our changes to cohesion in conducting compounds. r²SCAN had the right sign for 0 of 2 guests that mechanical tests find to strengthen NiAl's boundaries, or for 2 of 2 with the guest left where the cut finds it. No other compound was checked."], "members": [{"member": "(011) twin boundary", "r²SCAN": -2.02, "PBEsol": -1.8, "RPBE": -1.77}, {"member": "(101) twin boundary", "note": "A form that counts on the faces moves three or more of the host's atoms by over 0.6 Å in this narrow cell, so its energy may depend on the coverage. So its faces are metastable, and the value of a guest that disturbs them is unsure by up to about 1.3 eV.", "r²SCAN": -1.7, "PBEsol": -1.48, "RPBE": -1.57}, {"member": "(110) twin boundary", "note": "So its faces are metastable, and the value of a guest that disturbs them is unsure by up to about 0.3 eV.", "r²SCAN": -2.97, "PBEsol": -2.68, "RPBE": -2.65}, {"member": "(111) twin boundary", "r²SCAN": -2.55, "PBEsol": -2.45, "RPBE": -2.24}], "agreement": {"margin": 0.05, "all methods": {"on_each_member's_sign": {"agree": 4, "disagree": 0}, "on_each_pair's_order": {"agree": 6, "disagree": 0}}, "PBEsol against r²SCAN": {"on_each_member's_sign": {"agree": 4, "disagree": 0}, "on_each_pair's_order": {"agree": 6, "disagree": 0}, "mean_difference": 0.207, "mean_absolute_difference_as_percent_of_the_mean_size": 9.0, "mean_absolute_difference_in_changes_between_members_as_percent_of_their_mean_size": 13.1}, "RPBE against r²SCAN": {"on_each_member's_sign": {"agree": 4, "disagree": 0}, "on_each_pair's_order": {"agree": 6, "disagree": 0}, "mean_difference": 0.252, "mean_absolute_difference_as_percent_of_the_mean_size": 10.9, "mean_absolute_difference_in_changes_between_members_as_percent_of_their_mean_size": 14.5}}}]}